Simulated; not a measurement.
{"formula": "FrAgAu2S2", "space_group": "C2/m", "property": "electric field gradients and quadrupole couplings", "method": {"name": "r²SCAN+rVV10", "program": "dft", "known_error": "These runs use's own PAW data, which differ from the ground state's."}, "notes": ["The gradients are for atoms at rest. Vzz is the tensor's principal value of largest size. A coupling is the size of eQVzz/h, for the isotope's tabulated quadrupole moment Q (Stone, IAEA, INDC(NDS)-0833, 2021).", "Spin–orbit coupling is left out, which can move the gradients at and beside Au. In our tests it moved some heavy elements' by next to nothing, and Bi's in Bi₂Se₃ by over half.", "We haven't compared a gradient at Fr with measurement, so the known error doesn't cover it.", "The remaining notes are on the crystal's structure and ground state.", "Nearly all the compounds of Fr from which the hull is built are copies of like elements' compounds, so a missing competing phase is likelier than usual.", "r²SCAN+rVV10 puts Cu's and Ag's filled d levels too high, so such a compound's gap is typically 0.6 to 1.1 eV too narrow, and can close.", "With spin–orbit coupling a gap in r²SCAN+rVV10 is usually too narrow, so it needn't be nearer the real one than the gap without."], "caution": "Some of these results are doubtful; see the notes after them.", "values": {"sites": {"Fr": {"Vzz_1e21_V_per_m2": 13.9, "asymmetry": 0.9}, "Ag": {"Vzz_1e21_V_per_m2": -18.3, "asymmetry": 0.14}, "Au": {"Vzz_1e21_V_per_m2": -50.4, "asymmetry": 0.13, "Vzz_axis": "towards a neighbouring S", "isotope": "197Au", "quadrupole_coupling_size_MHz": 667, "highest_NQR_line_MHz": 334}, "S": {"Vzz_1e21_V_per_m2": -4.57, "asymmetry": 0.22, "isotope": "33S", "quadrupole_coupling_size_MHz": 7.67, "highest_NQR_line_MHz": 3.87}}}, "structure": {"cell": {"a": 10.248, "b": 6.426, "c": 5.236, "beta": 94.09}, "sites": [["Fr", "2a", 0, 0, 0], ["Ag", "2d", 0, 0.5, 0.5], ["Au", "4f", 0.25, 0.25, 0.5], ["S", "4i", 0.3297, 0, 0.7921]], "relaxed_in": "r²SCAN+rVV10", "starting_structure": "a guess, made by putting other elements into another crystal's structure, with its cell estimated from like compounds, by learned potentials and a fit to DFT's volumes"}, "ground_state": {"method": "r²SCAN+rVV10", "program": "dft", "energy_above_hull_meV_per_atom": 0, "magnetic_order": "none"}, "notes_on_the_results": {"notes": ["Among the atoms of Au, Vzz lies along 2 different directions.", "By Löwdin's projections in the DFT code, Au's d orbitals hold 9.70 electrons, and dxy + dx²−y² − (dxz + dyz)/2 − dz² is +0.25, with z along the axis of Vzz. These counts move charge from anions to cations, so they compare only between sites with like neighbours, and to about 0.03 electron. A positive imbalance makes Vzz more positive, but uneven p orbitals, which aren't counted, often outweigh it.", "The gradient at Au is less sure than the known error says. Those of linear gold(I) were 11 to 38% too small, and those of square-planar gold(III) up to 1.9 mm/s off, most of all where the measured one is near zero.", "Where the asymmetry is near 1, Vzz's sign and axis say little."]}, "run_times": {"this_property": ["r²SCAN+rVV10 single point with electric field gradients (6 atoms, 216 k-points): 30 s on 4 vCPUs (Intel Xeon).", "r²SCAN+rVV10 single point (6 atoms, 216 k-points): 47 s on 4 vCPUs (Intel Xeon).", "Together these used 5.1 vCPU-minutes."]}}